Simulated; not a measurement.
{"material": "amorphous Si₆₁Al₃₉ oxide", "family": "silicate glasses and oxynitrides", "design": {"base": "Si", "second": "Al", "second_percent": 39, "third": null, "third_percent": 0, "fourth": null, "fourth_percent": 0, "nitrogen": 0}, "nominal_atomic_percent": {"Al": 13.9, "O": 64.35, "Si": 21.75}, "method": "The learned potential PET-MAD-S 1.6 cooled 6 melts of about 101 atoms (starting temperature 3800 to 4500 K) at 83 to 99 K/ps, with its pressure corrected to DFT's, to 45% of their starting temperature, and then to 300 K in a few ps. r²SCAN+rVV10 then relaxed each glass's atoms and volume at 0 K. Springs kept the hot anions from pairing. So fast a quench leaves more disorder than a real glass has, and the composition may really crystallise or unmix. VASP then calculated the cells in r²SCAN+rVV10 at one k-point, without spin. A cell counts as relaxed if no force is over 0.15 eV/Å. A learned potential proposes how the ions follow a strain or a field, and directions in which it slides are pinned. That can leave one cell's modulus a fifth too high. The moduli are Voigt's averages, an upper bound. Neighbours are counted within 1.32 times the cation's usual distance to its three nearest anions, and their means are over the cations. The mean bond length averages each kind of bond's median. The formation energy is from the elements' crystals and molecules, whose runs had their own cutoff and k-meshes, with no correction. The electrons' responses are plain r²SCAN's. The spectrum is of independent electrons on a finer mesh, with the empty bands raised by HSE06's shift. Tauc's line is fitted where α is 30,000 to 200,000 per cm, and no gap is given where it ends well below the cells' lowest transitions. The index is at 633 nm, from ε∞ in a finite field, with that spectrum's dispersion.", "check_against_measurements": {"summary": "Against measurements on dense films and bulk glasses of oxides and oxynitrides, this method's mean error, and its root-mean-square error in a change, were: density 1% low and 5% (45 cases); Young's modulus 18% low and 21% (29 cases); index 1% high and 3% (34 cases); dielectric constant κ 3% low and 37% (76 cases); Tauc gap 13% low and 23% (31 cases, and 1 with no value). Over amorphous materials of all sorts, they were 1% high and 2% for 50 bond lengths, and 1% high and 13% for 53 coordination numbers. No formation energy or thermal conductivity was compared.", "properties": {"density": {"bar": "met", "least_change_taken_as_resolved": "12%"}, "Young's modulus": {"bar": "missed, with an error in a change of 21% (23% among films), against a bar of 11% and 64% for predicting no change", "least_change_taken_as_resolved": "26%"}, "refractive index": {"bar": "missed, with an error in a change of 4.1% among films, against a bar of 3.5% and 19% for predicting no change", "least_change_taken_as_resolved": "7%"}, "dielectric constant κ": {"bar": "missed, with an error in a change of 37% (45% among films), against a bar of 15% and 90% for predicting no change", "least_change_taken_as_resolved": "45%"}, "Tauc gap": {"bar": "missed, with an error in a change of 23%, against a bar of 9% and 39% for predicting no change", "least_change_taken_as_resolved": "26%"}, "mean bond length": {"bar": "missed, with an error in a change of 2.7% among films, against a bar of 2% and 22% for predicting no change", "least_change_taken_as_resolved": "4%"}, "mean coordination number": {"bar": "missed, with an error in a change of 13% (15% among films), against a bar of 10% and 69% for predicting no change", "least_change_taken_as_resolved": "17%"}}}, "density_g_per_cm3": {"mean": 2.39, "standard_error": 0.033, "cells": 6}, "youngs_modulus_gpa": {"mean": 77.888, "standard_error": 1.688, "cells": 6}, "refractive_index": {"mean": 1.515, "standard_error": 0.011, "cells": 4}, "static_dielectric_constant": {"mean": 5.025, "standard_error": 0.228, "cells": 4}, "tauc_gap_ev": {"mean": 6.426, "standard_error": 0.081, "cells": 4}, "mean_coordination": {"mean": 4.065, "standard_error": 0.019, "cells": 6}, "mean_bond_length_angstrom": {"mean": 1.681, "standard_error": 0.003, "cells": 6}, "formation_energy_ev_per_atom": {"mean": -3.0, "standard_error": 0.006, "cells": 6}, "reuss_lower_bound_on_youngs_modulus_gpa": 71.821, "neighbours": {"Al": {"O": {"number": 4.155, "median_distance_angstrom": 1.775}}, "O": {"Al": {"number": 0.895, "median_distance_angstrom": 1.775}, "Si": {"number": 1.356, "median_distance_angstrom": 1.618}}, "Si": {"O": {"number": 4.008, "median_distance_angstrom": 1.618}}}, "spectrum": {"note": "Near and below the gap it includes the defect states that so fast a quench leaves.", "photon_energy_ev": [5.4, 5.9, 6.4, 6.9, 7.4, 7.9, 8.4, 8.9, 9.4], "epsilon_2": [0.002, 0.007, 0.024, 0.062, 0.13, 0.261, 0.402, 0.566, 0.787]}, "notes_on_the_results": {"remarks": ["HSE06's highest filled and lowest empty levels at Γ, which may be a defect's, lie 5.91, 5.85, 5.40, 5.45 eV apart in the cells. It puts the six levels on each side of the gap 1.14 eV further apart, on average, than r²SCAN does.", "Tauc's line is fitted to the cells' mean r²SCAN spectrum of independent electrons, raised by that much, where α is 30,000 to 200,000 cm⁻¹. α first reaches 10,000 cm⁻¹ at 6.75 eV and 100,000 cm⁻¹ at 8.45 eV.", "The cells' own indices are 1.528, 1.497, 1.541, 1.497, and those cells' mean density is 2.409 g/cm³."]}, "run_times": ["melt and quench on the learned potential PET-MAD-S 1.6, 6 runs (101 atoms): 3,307 to 7,865 s each on 4 vCPUs (AMD EPYC, Intel Xeon).", "r²SCAN+rVV10 relaxation in VASP, 6 runs (101 atoms): 282 to 441 s each on 16 vCPUs (AMD EPYC).", "r²SCAN response to a field in VASP, 4 runs (101 atoms): 672 to 933 s each on 16 vCPUs (AMD EPYC, Intel Xeon).", "r²SCAN response to a field in VASP (again, by damped steps, as the Born charges had missed their sum rule), 3 runs (101 atoms): 926 to 2,044 s each on 16 vCPUs (AMD EPYC, Intel Xeon).", "r²SCAN+rVV10 force constants in VASP, 4 runs (101 atoms): 459 to 952 s each on 16 vCPUs (AMD EPYC).", "r²SCAN+rVV10 elastic constants in VASP, 6 runs (101 atoms): 678 to 1,161 s each on 16 vCPUs (AMD EPYC, Intel Xeon).", "HSE06 levels in VASP, 4 runs (101 atoms): 104 to 144 s each on 16 vCPUs (AMD EPYC, Intel Xeon).", "r²SCAN optical spectrum in VASP, 4 runs (101 atoms): 333 to 418 s each on 16 vCPUs (AMD EPYC, Intel Xeon)."]}